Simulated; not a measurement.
{"what": "the Si 2p and N 1s XPS lines at a defect", "defect": "interstitial H", "place": "1.6 Å into the Si from interface 2, Si(001) under Si₃N₄", "stack": "Si₃N₄ on Si(001)", "series": ["XPS lines: interstitial H in a stack of Si₃N₄ on Si(001), by its depth at interface 2, Si(001) under Si₃N₄"], "model": "The clean cell has 253 atoms and is 11.5 × 11.5 Å in the plane. It repeats 19 Å of Si and 10 Å of amorphous Si₃N₄, with no vacuum. In the plane the Si has r²SCAN's lattice constant (a = 5.444 Å). The film is one small network of about 2.9 g/cm³, which stands in for the glass. 12% of its atoms are H, which its band edges and permittivity leave out. The channel's atoms with one, two and three bonds to N number 1, 6 and 2 at interface 1, and 2, 5 and 3 at interface 2. The cell has one twofold N atom and one fourfold N atom. The cell is one of 48 networks that were annealed by switching bonds under a model of springs, with 18 H atoms on chosen sorts of site. The learned potential PET-MAD relaxed the lowest, and r²SCAN chose among eight for a low energy, a clean gap, a small field in the channel and a usual density. The cell was aged until 47 anneals and pushes with PET-MAD proposed nothing that r²SCAN put 0.01 eV lower. r²SCAN then relaxed its atoms and its period. A real interface has many local structures, and this is only one.", "method": "XPS binding energies by ΔSCF in VASP 6.6.1, with plane waves to 420 eV and PAW potentials, in the screened hybrid HSE06, the meta-GGA r²SCAN and the GGA PBEsol, each self-consistent. A binding energy is the total energy with one core electron taken from one atom, less the ground state's, with the atoms held. The valence electrons relax about the hole. The hole is spherical and has no spin, and the other core electrons are frozen, so there are no multiplets, spin–orbit splittings, satellites or widths. The structures were relaxed beforehand in our DFT code's HSE06. The runs have the one k-point (¼, ¼, ¼). The electron leaves the cell, and the hole's periodic images are removed by this study's own solution of Komsa and Pasquarello's model, with the layers' calculated optical permittivities. That leaves a lone hole at its nearest interface, with the thick layer on each side going on for ever, and with any layer of under 8.5 Å between them as it is. No layer has free carriers. The defect has the lowest form that a search found near its site, from starts that were built by rule or proposed by learned potentials. It's named as it was built, and its bonds show what it became. Only a few of the added and near atoms have a hole. Most near ones were picked for a bond to an added atom or for the largest change of their potential in our DFT code, so they aren't typical. Each charge has the spin that a search for lower electronic states found in our DFT code, and keeps it with the hole. Of the charges that stayed at the defect, those given are up to three that HSE06 has lowest as the Fermi level crosses the gap of Si, with the one at its top, and the neutral one of a bare O vacancy. None under −4 was tried, and those over +4 only for some impurities and added protons. The defect's own images are removed by that model too, with static permittivities, and its cell is lined up with the clean stack at the far atoms. The PAW files are H, N and Si_GW. VASP's warning from BRMIX comes once, as a charged cell's run starts from neutral atoms' densities, and is harmless there. Where mixing didn't settle, a run went on by direct minimisation, and any error from FEXCP is that first try's.", "known_errors": "Against measurements, this study's HSE06 values (r²SCAN's at metals) were off on average by 0.32 eV (28.4%) in 55 shifts of atoms at interfaces or defects (with the right sign in 50 of the 51 of 0.3 eV or more), 0.33 eV (12.1%) in 16 shifts between layers (with the right sign in 16 of the 16 of 0.3 eV or more) and 0.42 eV (42% of a typical shift of 1 eV) in 38 lines counted from another element's or from a metal's Fermi level. Our marks are 25% with nine right signs in ten for each of the first two groups, and 0.5 eV for the third. By those, the first misses. Without GeO₂'s values, whose miss led us to change Ge's PAW file, the first group was 0.29 eV (26.6%) off, and the first misses. 49 more measured values have no calculated one. A measured peak's assignment to a bonding is itself often inferred, and some were measured on another shell, as Ga's and Ge's 3d. Of the shifts in the first two groups, Si's 36 were 0.20 eV (10.8%) off. As a test of the frozen core, HSE06's shifts between gas molecules were set against all-electron ΔSCF in PySCF: Si 2p was, on average over 5 shifts, 0.26 eV (12%) too large; N 1s was, on average over 5 shifts, 0.07 eV (2%) off. In r²SCAN, a cell of twice the area moved six shifts in three clean stacks by up to 0.04 eV (4% of a shift of 1 eV), and a 4 × 4 mesh of k-points by up to 0.01. A shift between two layers includes this model's interface dipole. Its error can only be judged from the band offsets, which have the functional's own error too. In our DFT code's HSE06 its barrier for holes from Si into amorphous Si₃N₄, as a mean over its interfaces, is 0.43 eV (23%) under the median of 5 laboratories' measurements. Over this study's defects the size checks average 0.02, 0.03 and 0.07 eV at charges 0, ±1 and ±2 (about 9, 3 and 6% of the initial-state changes), though far-reaching forms have none. At ±3 and ±4, where few have one, the correction for the defect's images averages 0.4 eV (25%). No higher charge has one, so those are the least sure. ", "conventions": "A shift is positive where the binding energy is higher, and counts from a layer's mean line in the clean stack: Si 2p from that of the Si and N 1s from that of the amorphous Si₃N₄. A mean line is that of the layer's regular inner atoms, with their mean initial state and the mean screening of up to three of them. A shift's initial-state part is that of the core's Kohn–Sham level in the ground state, and its final-state part is the rest, which comes from how the hole is screened. Each binding energy is calculated as a difference from the same line in a gas, and put on an absolute scale by the measured Si 2p at 107.3 eV in SiH₄ (as given in Ozaki, arXiv:1607.05544, 2016) and N 1s at 405.56 eV in NH₃ (as given in Huang, J. Chem. Theory Comput., 20, 7990, 2024). A shift uses no measured value. The valence edge of Si is its bulk's, at the layer's middle in the clean stack, in each functional's own bands, and a crystal's includes spin–orbit coupling. Its distance from this cell's last filled level is our DFT code's, with r²SCAN's for PBEsol. A measurement from the Fermi level is higher by that level's height over the edge. An IAO charge is an atom's charge in our DFT code's intrinsic atomic orbitals, in HSE06, without the hole. Atoms keep their numbers in the clean stack. A depth counts from the plane that divides two layers, which an interface's own atoms can lie on either side of. Both interfaces are Si(001) under Si₃N₄. Added atoms follow the last. A change is an atom's binding energy with the defect, less its own in the clean stack. Places in Å count from the defect's centre, with z across the layers. A size check is what a cell of twice the area, relaxed again, would add to a line's initial-state part, going by the potential at that atom in our DFT code's HSE06. The values don't include it.", "mean_lines_of_the_clean_stack": [{"line": "Si 2p", "layer": "Si", "inner_atoms": 81, "of_which_a_hole_counts_in_the_mean": 1, "shift_eV": "the zero", "Si 2p binding energy from the valence edge of Si, eV": {"HSE06": 99.15, "r²SCAN": 99.3, "PBEsol": 99.61}, "standard_deviation_of_their_initial_state_shifts_in_PBEsol_eV": 0.13, "slope_of_the_layer's_initial_state_shifts_along_z_in_PBEsol_eV_per_nm": 0.06, "part of the line that is screening by the other layers, in the continuum model, eV": 0.02}, {"line": "Si 2p", "layer": "amorphous Si₃N₄", "inner_atoms": 23, "of_which_a_hole_counts_in_the_mean": 3, "shift_eV": {"HSE06": 2.58, "r²SCAN": 2.67, "PBEsol": 2.37}, "Si 2p binding energy from the valence edge of Si, eV": {"HSE06": 101.73, "r²SCAN": 101.97, "PBEsol": 101.98}, "standard_deviation_of_their_initial_state_shifts_in_PBEsol_eV": 0.36, "slope_of_the_layer's_initial_state_shifts_along_z_in_PBEsol_eV_per_nm": -0.1, "part of the line that is screening by the other layers, in the continuum model, eV": -0.12}, {"line": "N 1s", "layer": "amorphous Si₃N₄", "inner_atoms": 18, "of_which_a_hole_counts_in_the_mean": 3, "shift_eV": "the zero", "N 1s binding energy from the valence edge of Si, eV": {"HSE06": 397.28, "r²SCAN": 397.53, "PBEsol": 397.8}, "standard_deviation_of_their_initial_state_shifts_in_PBEsol_eV": 0.38, "slope_of_the_layer's_initial_state_shifts_along_z_in_PBEsol_eV_per_nm": -0.1, "part of the line that is screening by the other layers, in the continuum model, eV": -0.11}], "the_same_atoms_in_the_clean_stack": [{"atom": "Si16", "place": "2.5 Å into the Si from interface 2", "bonds_angstrom": {"Si8": 2.306, "Si24": 2.356, "Si19": 2.414, "Si9": 2.464}, "iao_charge": -0.16, "Si 2p shift, eV": {"HSE06": -0.33, "r²SCAN": -0.34, "PBEsol": -0.3}, "parts_of_PBEsol's_shift_eV": {"initial_state": -0.31, "final_state": 0.01}}, {"atom": "Si9", "place": "0.8 Å into the Si from interface 2", "bonds_angstrom": {"N247": 1.675, "Si18": 2.394, "Si160": 2.461, "Si16": 2.464}, "iao_charge": 0.47, "Si 2p shift, eV": {"HSE06": 0.34, "r²SCAN": 0.34, "PBEsol": 0.29}, "parts_of_PBEsol's_shift_eV": {"initial_state": 0.03, "final_state": 0.26}}, {"atom": "N247", "place": "0.2 Å into the amorphous Si₃N₄ from interface 2", "bonds_angstrom": {"Si185": 1.642, "Si9": 1.675}, "bond_angles_degrees": [130], "iao_charge": -1.14, "N 1s shift, eV": {"HSE06": -2.26, "r²SCAN": -2.22, "PBEsol": -2.07}, "parts_of_PBEsol's_shift_eV": {"initial_state": -1.28, "final_state": -0.79}}], "with_the_defect": [{"charge": "+1", "net_spin_moment_mu_B": 0, "Fermi levels at which our DFT code's HSE06 has it lowest of the charges that stayed at the defect, in eV over the valence edge of Si where that layer comes nearest, in a gap of 1.13 eV": [0.0, 1.1], "place": "2.2 Å into the Si from interface 2", "new_bonds_angstrom": {"Si9–H254": 1.83, "Si16–H254": 1.56}, "broken_bonds_angstrom": {"Si9–Si16": 3.14}, "atoms_with_a_hole": [{"atom": "Si16", "which": "bonded to the added H", "place": "2.7 Å into the Si from interface 2", "bonds_angstrom": {"H254": 1.562, "Si8": 2.298, "Si24": 2.338, "Si19": 2.372}, "iao_charge": 0.07, "Si 2p shift, eV": {"HSE06": 0.72, "r²SCAN": 0.67, "PBEsol": 0.57}, "parts_of_PBEsol's_shift_eV": {"initial_state": 0.48, "final_state": 0.09}, "change_eV": {"HSE06": 1.05, "r²SCAN": 1.01, "PBEsol": 0.87}, "parts_of_PBEsol's_change_eV": {"initial_state": 0.79, "final_state": 0.08}, "size_check_eV": 0.01}, {"atom": "Si9", "which": "bonded to the added H", "place": "0.6 Å into the Si from interface 2", "bonds_angstrom": {"N247": 1.63, "H254": 1.828, "Si18": 2.414, "Si160": 2.484}, "iao_charge": 0.62, "Si 2p shift, eV": {"HSE06": 1.47, "r²SCAN": 1.34, "PBEsol": 1.16}, "parts_of_PBEsol's_shift_eV": {"initial_state": 0.88, "final_state": 0.28}, "change_eV": {"HSE06": 1.13, "r²SCAN": 1.0, "PBEsol": 0.87}, "parts_of_PBEsol's_change_eV": {"initial_state": 0.86, "final_state": 0.01}, "size_check_eV": -0.01}, {"atom": "N247", "which": "2.9 Å from the defect's centre", "place": "0.3 Å into the amorphous Si₃N₄ from interface 2", "bonds_angstrom": {"Si9": 1.63, "Si185": 1.654}, "bond_angles_degrees": [133], "iao_charge": -1.1, "N 1s shift, eV": {"HSE06": -1.47, "r²SCAN": -1.47, "PBEsol": -1.4}, "parts_of_PBEsol's_shift_eV": {"initial_state": -0.64, "final_state": -0.76}, "change_eV": {"HSE06": 0.79, "r²SCAN": 0.76, "PBEsol": 0.67}, "parts_of_PBEsol's_change_eV": {"initial_state": 0.64, "final_state": 0.03}, "size_check_eV": -0.01}], "near_atoms_angstrom": {"H254": [0.0, 0.0, 0.0], "Si16": [0.18, -1.46, 0.53], "Si9": [0.28, 0.85, -1.59], "Si18": [0.45, 2.61, 0.05], "N247": [-1.06, 1.13, -2.49], "Si24": [-1.73, -1.58, 1.87], "Si27": [-1.48, 2.32, 1.55], "Si8": [0.21, -2.92, -1.24], "Si19": [2.24, -1.55, 1.7], "Si160": [1.96, -0.73, -2.52], "Si36": [-1.6, 0.43, 3.07], "Si21": [2.25, 2.31, 1.61], "N223": [-2.93, -0.72, -2.05], "N243": [1.54, -2.51, -2.31], "N214": [-1.21, -2.77, -2.27], "Si31": [2.21, 0.4, 3.04], "Si185": [-2.08, 0.14, -3.33]}, "PBEsol's initial-state changes of the near atoms' lines, with no hole, eV": {"Si16 2p": 0.79, "Si9 2p": 0.86, "Si18 2p": 0.48, "N247 1s": 0.64, "Si24 2p": 0.32, "Si27 2p": 0.32, "Si8 2p": 0.47, "Si19 2p": 0.26, "Si160 2p": 0.52, "Si36 2p": 0.31, "Si21 2p": 0.32, "N223 1s": 0.34, "N243 1s": 0.43, "N214 1s": 0.35, "Si31 2p": 0.3, "Si185 2p": 0.42}}, {"charge": "−1", "net_spin_moment_mu_B": 0, "Fermi levels at which our DFT code's HSE06 has it lowest of the charges that stayed at the defect, in eV over the valence edge of Si where that layer comes nearest, in a gap of 1.13 eV": [1.1, 1.13], "place": "1.0 Å into the Si from interface 2", "new_bonds_angstrom": {"Si9–H254": 1.48, "Si123–N247": 1.94}, "broken_bonds_angstrom": {"Si9–Si16": 2.92}, "atoms_with_a_hole": [{"atom": "Si16", "which": "2.3 Å from the defect's centre", "place": "2.6 Å into the Si from interface 2", "bonds_angstrom": {"Si8": 2.325, "Si19": 2.328, "Si24": 2.376}, "bond_angles_degrees": [101, 106, 107], "iao_charge": -0.31, "Si 2p shift, eV": {"HSE06": -1.24, "r²SCAN": -1.22, "PBEsol": -1.04}, "parts_of_PBEsol's_shift_eV": {"initial_state": -0.92, "final_state": -0.12}, "change_eV": {"HSE06": -0.9, "r²SCAN": -0.88, "PBEsol": -0.74}, "parts_of_PBEsol's_change_eV": {"initial_state": -0.61, "final_state": -0.13}, "size_check_eV": 0.0}, {"atom": "Si9", "which": "bonded to the added H", "place": "0.5 Å into the Si from interface 2", "bonds_angstrom": {"H254": 1.475, "N247": 1.799, "Si18": 2.412, "Si160": 2.473}, "iao_charge": 0.42, "Si 2p shift, eV": {"HSE06": 0.12, "r²SCAN": 0.13, "PBEsol": 0.08}, "parts_of_PBEsol's_shift_eV": {"initial_state": -0.24, "final_state": 0.32}, "change_eV": {"HSE06": -0.23, "r²SCAN": -0.21, "PBEsol": -0.21}, "parts_of_PBEsol's_change_eV": {"initial_state": -0.26, "final_state": 0.05}, "size_check_eV": -0.01}, {"atom": "N247", "which": "2.5 Å from the defect's centre", "place": "0.8 Å into the amorphous Si₃N₄ from interface 2", "bonds_angstrom": {"Si185": 1.719, "Si9": 1.799, "Si123": 1.941}, "bond_angles_degrees": [106, 109, 137], "iao_charge": -1.09, "N 1s shift, eV": {"HSE06": -1.43, "r²SCAN": -1.42, "PBEsol": -1.3}, "parts_of_PBEsol's_shift_eV": {"initial_state": -0.57, "final_state": -0.73}, "change_eV": {"HSE06": 0.83, "r²SCAN": 0.8, "PBEsol": 0.77}, "parts_of_PBEsol's_change_eV": {"initial_state": 0.71, "final_state": 0.06}, "size_check_eV": 0.0}], "near_atoms_angstrom": {"H254": [0.0, 0.0, 0.0], "Si9": [0.98, 0.97, -0.53], "N223": [-1.98, -0.42, -0.95], "Si16": [1.31, -1.0, 1.6], "N247": [-0.05, 1.67, -1.82], "Si185": [-1.15, 0.43, -2.28], "N214": [-0.32, -2.56, -1.04], "Si8": [1.12, -2.7, 0.03], "Si5": [-2.95, 0.25, 0.38], "Si160": [2.77, -0.54, -1.32], "Si157": [-2.03, -2.15, -0.98], "Si18": [1.29, 2.61, 1.22], "Si24": [-0.62, -1.41, 2.93], "N213": [-0.35, -0.8, -3.3], "N243": [2.42, -2.37, -1.11], "H126": [-1.69, 2.98, -1.2], "Si194": [-0.34, -2.41, -2.76]}, "PBEsol's initial-state changes of the near atoms' lines, with no hole, eV": {"Si9 2p": -0.26, "N223 1s": 0.2, "Si16 2p": -0.61, "N247 1s": 0.71, "Si185 2p": 0.33, "N214 1s": -0.19, "Si8 2p": -0.26, "Si5 2p": -0.04, "Si160 2p": -0.21, "Si157 2p": 0.05, "Si18 2p": -0.18, "Si24 2p": -0.23, "N213 1s": -0.12, "N243 1s": -0.32, "Si194 2p": -0.17}}], "agreement_of_the_functionals_on_the_changes": {"margin": 0.1, "all methods": {"on_each_atom's_sign": {"agree": 6, "disagree": 0}, "on_each_pair's_order": {"agree": 11, "disagree": 0, "too_close_to_tell": 4}}, "r²SCAN against HSE06": {"on_each_atom's_sign": {"agree": 6, "disagree": 0}, "on_each_pair's_order": {"agree": 13, "disagree": 0, "too_close_to_tell": 2}, "mean_difference": -0.0317, "mean_absolute_difference_as_percent_of_the_mean_size": 5.5, "mean_absolute_difference_in_changes_between_atoms_as_percent_of_their_mean_size": 6.6}, "PBEsol against HSE06": {"on_each_atom's_sign": {"agree": 6, "disagree": 0}, "on_each_pair's_order": {"agree": 11, "disagree": 0, "too_close_to_tell": 4}, "mean_difference": -0.0733, "mean_absolute_difference_as_percent_of_the_mean_size": 16.2, "mean_absolute_difference_in_changes_between_atoms_as_percent_of_their_mean_size": 19.7}}, "median minutes for one hole on 32 CPUs, with each functional starting from the last one's orbitals": {"PBEsol": 2.8, "r²SCAN": 3.9, "HSE06": 14.5}, "run_times": ["single points of the ground state in VASP, in PBEsol, then r²SCAN, then HSE06, 3 runs (253 to 254 atoms): 1,317 to 1,574 s each on 32 vCPUs (AMD EPYC, Intel Xeon).", "single points with a core hole in VASP, in PBEsol, then r²SCAN, then HSE06, 16 runs (253 to 254 atoms): 957 to 1,778 s each on 32 vCPUs (AMD EPYC, Intel Xeon)."]}